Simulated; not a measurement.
{"formula": "MnRh4AgGa2", "space_group": "P4/mmm", "property": "relaxed structure and formation energy", "method": {"name": "r²SCAN", "program": "dft", "known_error": "On magnetic metals in our tests, it missed measured formation enthalpies by 0.08 eV per atom and volumes by 2% on average. Its competing phases and elements may have used any of our builds. Put on one zero, their energies agreed within 0.13 meV per atom in nine of ten, but about one magnetic run in fifty ended in another state."}, "notes": ["A learned potential took the relaxation's first steps, and DFT finished it. No distortion of lower symmetry was looked for, except any that an order of spins or orbitals brings, so the crystal may be unstable against one.", "The hull is built from a list of measured and predicted phases of these elements, in the same method. Most of those were relaxed by a learned potential and then loosely by DFT, which in a few left the potential's cell as it was.", "In our tests the cohesive energies of 22 transition metals missed by 0.4 eV per atom on average, and a compound carries its elements' errors in proportion.", "The states at the Fermi level are averaged over about 0.1 eV.", "A label such as Ga1 counts that element's sites, in the structure's order.", "Our list of phases has no other structure of this formula, so none was compared.", "r²SCAN can give a metal moments that are too large, or that the real one lacks, and can choose the wrong order."], "values": {"formation_energy_eV_per_atom": -0.443, "energy_above_hull_meV_per_atom": 104, "cohesive_energy_eV_per_atom": 4.63, "band_gap_eV": 0.0, "states_at_fermi_level_per_eV_per_atom": 0.56, "unenhanced_sommerfeld_coefficient_mJ_per_K2_per_mol_of_atoms": 1.32, "density_g_per_cm3": 10.53, "volume_Å3_per_atom": 14.08, "magnetic_order": "antiferromagnetic", "kind_of_order_is_decided_in_this_method": true, "net_moment_μB_per_formula_unit": 0.0, "dimensions_of_bonding": 3, "is_polar": false, "nearest_neighbours_Å": {"Mn–Rh": 2.59, "Rh–Ga": 2.59, "Rh–Ag": 2.68}, "neighbours": {"Mn": "8 Rh at 2.59 Å and 6 Ga (4 at 3.02 and 2 at 3.09 Å)", "Rh": "2 Mn at 2.59 Å, 4 Ga (2 at 2.59 and 2 at 2.68 Å), 2 Ag at 2.68 Å and 5 Rh (1 at 2.95 and 4 at 3.02 Å)", "Ag": "8 Rh at 2.68 Å and 6 Ga (4 at 3.02 and 2 at 3.09 Å)", "Ga1": "8 Rh at 2.68 Å, 4 Ag at 3.02 Å and 2 Mn at 3.09 Å", "Ga2": "8 Rh at 2.59 Å, 4 Mn at 3.02 Å and 2 Ag at 3.09 Å"}, "lowest_mixture_of_other_formulas": [{"formula": "MnRh3Ga2", "space_group": "P-3m1", "share_of_atoms": 0.75, "formation_energy_eV_per_atom": -0.729, "structure_is_by_analogy": true}, {"formula": "Ag", "share_of_atoms": 0.125}, {"formula": "Rh", "share_of_atoms": 0.125}], "energy_above_that_mixture_meV_per_atom": 104}, "structure": {"cell": {"a": 4.268, "c": 6.182}, "sites": [["Mn", "1a", 0, 0, 0], ["Rh", "4i", 0, 0.5, 0.2384], ["Ag", "1d", 0.5, 0.5, 0.5], ["Ga", "1b", 0, 0, 0.5], ["Ga", "1c", 0.5, 0.5, 0]], "relaxed_in": "r²SCAN", "before_relaxation": {"source": "a calculated one from the Open Quantum Materials Database", "space_group": "P4/mmm", "cell": {"a": 4.296, "c": 6.269}, "sites": [["Mn", "1a", 0, 0, 0], ["Rh", "4i", 0, 0.5, 0.2354], ["Ag", "1d", 0.5, 0.5, 0.5], ["Ga", "1b", 0, 0, 0.5], ["Ga", "1c", 0.5, 0.5, 0]]}}, "notes_on_the_results": {"notes": ["The formation energy is relative to antiferromagnetic δ-Mn (lower in r²SCAN than its usual form), fcc Rh, fcc Ag and α-Ga."]}, "run_times": {"relaxation_and_ground_state": ["The learned potential PET-OMat, first guess at the structure, which DFT may not use (8 atoms): 13 s on 4 vCPUs (Intel Xeon).", "r²SCAN single point, 9 runs (spin-polarised): from 12 s (8 atoms, 96 k-points) to 39 s (8 atoms, 768 k-points) on 4 vCPUs (Intel Xeon), summing to 3.9 min.", "r²SCAN single point, 4 runs (16 atoms, spin-polarised): from 9 s (256 k-points, light settings) to 62 s (384 k-points) on 16 vCPUs, summing to 89 s.", "r²SCAN relaxation, 2 runs (spin-polarised, 5 steps): 8 s (8 atoms, 360 k-points) and 17 s (16 atoms, 180 k-points) on 16 vCPUs (AMD EPYC).", "r²SCAN single point with band energies (16 atoms, 384 k-points, bands at 168 k-points, spin-polarised): 2.1 min on 16 vCPUs (Intel Xeon).", "Together these used 81 vCPU-minutes."]}}